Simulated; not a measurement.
{"formula": "HfO2", "space_group": "Fm-3m", "property": "point defect", "of": {"defect": "Hf vacancy"}, "method": {"name": "r²SCAN supercell at one k-point, searched from several starting structures in PBEsol, corrected for its size, and set against HSE06's band edges", "program": "VASP 6.6.1, with our DFT code for the band edges and the permittivity, and pydefect 0.10.1 for the correction", "known_error": "This sort of defect wasn't checked systematically, but donors' levels deeper than 0.1 eV were 0.4 eV from measured ones on average, and anion vacancies' 0.6 eV; formation energies were 0.5 eV off for Schottky and Frenkel pairs, nearly all in halides, and a like calculation of neutral oxygen vacancies was 0.8 eV off."}, "notes": ["Each charge's spin was chosen at a k-point that splits degenerate levels, and in PBEsol unless another came close there, so a higher one may be the true one. Only the nearest neighbours are listed, so longer bonds may be left out.", "The remaining notes are on the crystal's structure and ground state.", "The gap in r²SCAN is typically 20 to 30% too narrow, by our tests."], "caution": "Some of these results are doubtful; see the notes after them.", "values": {"stable_charges": null, "transition_levels": null, "formation_energy_with_fermi_level_at_valence_band_top_eV": null, "formation_energy_with_fermi_level_in_mid_gap_eV": null}, "structure": {"cell": {"a": 5.058}, "sites": [["Hf", "4a", 0, 0, 0], ["O", "8c", 0.25, 0.25, 0.25]], "relaxed_in": "r²SCAN", "starting_structure": "a calculated one from the Materials Project"}, "ground_state": {"method": "r²SCAN", "program": "our DFT code", "energy_above_hull_meV_per_atom": 81, "magnetic_order": "none"}, "notes_on_the_results": {"notes": ["Charges from +2 to −4 were calculated, in a supercell of 60 atoms whose images lie 9.5 Å apart. There, at one mean-value k-point, away from Γ, VASP relaxed 26 defect structures with PBEsol, and then, with r²SCAN, the best at each charge that the defect held. A relaxation stops, often at its first step in the second functional, once it is predicted to gain under 4 meV more in the first or 8 meV in the second, and that gain is counted. One that runs out of steps may have up to 50 meV left. The size correction (after Kumagai and Oba) uses a static permittivity of 35.", "The band edges are HSE06's, by our DFT code, 5.4 eV apart. Aligned by the mean electrostatic potential, HSE06's valence-band top lies 0.68 eV below r²SCAN's, and its conduction-band bottom 0.41 eV above r²SCAN's, whose gap is 4.32 eV with the supercell's settings. These values leave out spin–orbit coupling, which hardly changes the ground state's gap. Unless it is said below, a deep level stays put while those edges move, so its depth changes by that edge's shift.", "The defect's levels aren't settled, since at a charge of +1, 0, −3 and −4 the whole cell rearranged. Started from the same rearrangement, the perfect supercell falls by 1.27 eV in PBEsol, so at the search's rough settings the crystal itself isn't stable.", "The study goes on without counting those runs of the defect, so none of the numbers below is settled. That leaves no calculated state at a charge of +1 and −3, though one there may be stable. It may lie far lower, so any formation energy below may be far too high, and any charge beyond those that were calculated is a guess. Started from the distortion around one of the defect's states, the perfect supercell falls by 1.27 eV in PBEsol, and each state's energy may hold a gain of that kind. As the Fermi level rises through the gap, the defect's charge goes from +2 to 0, then −2, then −4. (+2/0) isn't settled: at a charge of +1, a state that holds its electron may be missing. Whatever that state's energy, the charges +2 and 0 cross 0.85 eV above the valence-band top and 4.56 eV below the conduction-band bottom. The charge of 0 may not be stable at all, since the state at a charge of +1 may lie lower. (0/−2) lies 1.09 eV above the valence-band top and 4.32 eV below the conduction-band bottom. It takes more than one electron at once, but there the charge −1 lies 0.03 eV higher, so near that a negative U isn't shown. (−2/−4) isn't settled: at a charge of −3, a state that holds its hole may be missing. Whatever that state's energy, the charges −2 and −4 cross 1.78 eV above the valence-band top and 3.63 eV below the conduction-band bottom. The charge of −2 may not be stable at all, since the state at a charge of −3 may lie lower.", "At a charge of −4, its 8 nearest O (at first 2.19 Å away) move about 0.2 Å outwards. At a charge of −2, one O atom nearby moves 1.2 Å, and then has 1 O at 1.48 Å, while one other O atom moves 0.7 Å towards the site. At a charge of 0, with two unpaired electrons and 81% of the atoms' spin on two O, one O atom nearby moves 1.1 Å towards the site, and then has 1 O at 1.25 Å, while 2 other O atoms move 0.6 Å towards the site. At a charge of +2, one O atom nearby moves 1.6 Å towards the site, and then has 3 O at 1.36 to 1.50 Å, while one other O atom moves 1.2 Å.", "Formation energy, not settled: 0.34 eV with the Fermi level in mid-gap (3.72 eV at the valence-band top and −10.48 eV at the conduction-band bottom), under the conditions of growth that favour the defect most, with a chemical potential, counted from the element at 0 K, of −8.96 eV for Hf, in equilibrium with O₂ gas at 1000 K and 1 bar. Under the conditions that favour it least, it costs 8.86 eV more. Where the energy is below zero, the defect would form until it had moved the Fermi level.", "At a charge of 0 the defect can capture an electron from the conduction-band bottom, which frees 4.29 eV. Its luminescence isn't settled, since its levels aren't, so these numbers are only for information. The atoms then move, by 7.6 amu^½ Å in mass-weighted distance, and give 1.53 eV to phonons, so the emission peaks at 2.76 eV. Of that relaxation, 0.41 eV is the correction for the cell's size, mostly for the ions' polarisation beyond it. The motion and its forces are only those within the cell. By the forces that set off that motion, the phonons' mean energy is 83 meV, and so the Huang–Rhys factor is 18. That makes the band 0.84 eV wide at half its height in the cold, and 0.87 eV at 300 K. The two states' parabolas cross 1.2 eV up, which is the classical barrier to capture without light. Any error in HSE06's gap passes into these energies. This capture is at the level (0/−1), 1.12 eV above the valence-band top and 4.29 eV below the conduction-band bottom. That isn't among the levels above, since the state at a charge of −1 misses being stable by 0.03 eV where it comes nearest. In that state, with one unpaired electron and 82% of the atoms' spin on two O, one O atom nearby moves 1.3 Å, and then has 1 O at 1.34 Å, while one other O atom moves 0.9 Å towards the site.", "At a charge of +1, 0 and −4 at least one starting structure didn't settle, or rearranged the whole cell, and is left out. At a charge of −2 or above, the vacancy's holes can bond the anions around it in many ways. So further starting structures brought those anions together, or moved one towards the empty site. The most promising new structures, if any, were also relaxed in r²SCAN, and count where it finds them clearly lower. A still lower one isn't ruled out. Not every starting structure settled in the search for a distortion that traps a hole at a charge of −4, so a lower state at a charge of −3 may have been missed.", "These further numbers aren't settled. States at a charge of +1, 0, −3 and −4 aren't counted, since the whole cell rearranged. If they are counted, then by r²SCAN's own states, at +2, +1, 0, −1, −2, −3 and −4, (−3/−4) lies 0.32 eV inside the valence band, (+2/+1) lies 0.41 eV above the valence-band top, (+1/−4) lies 0.95 eV above the valence-band top, the uncounted state at a charge of 0 misses being stable by 0.17 eV and the uncounted state at a charge of −3 misses being stable by 1.27 eV. A carrier in a wide orbital is counted from its band edge there, and moves with it from r²SCAN to HSE06. The energy of so spread a hole depends on the cell. At its one k-point, the perfect crystal's highest filled level lies 0.11 eV below the valence-band top. A rearranged cell's energy may include the 1.27 eV that the perfect supercell gains too. The formation energy in mid-gap is then −1.95 eV, under the conditions of growth that favour the defect most. At a charge of −3 the search for a trapped hole found one that is bound by 3.01 eV, but without the hole that structure relaxes in PBEsol to 1.58 eV below the counted one at −4.", "The remaining notes are on the crystal's structure and ground state.", "The crystal lies 81 meV per atom above another structure of this formula, a measured one (COD 1528988) in space group P2_1/c."]}, "run_times": {"this_property": ["Our DFT code, r²SCAN single point (3 atoms, 7×7×7 k-mesh): 4 s on 4 vCPUs (Intel Xeon Platinum 8259CL).", "Our DFT code, HSE06 single point with band energies (3 atoms, 6×6×6 k-mesh, bands at 2 k-points): 8 s on 16 vCPUs (Intel Xeon).", "Our DFT code, r²SCAN single point with band energies (3 atoms, 8×8×8 k-mesh, bands at 4 k-points): 2 s on 4 vCPUs (Intel Xeon 6975P-C).", "Our DFT code, r²SCAN DFPT Γ-point phonons, permittivity and Born charges with their ground state (3 atoms, 7×7×7 k-mesh, further k-points of its own for the field's response): 9 s on 4 vCPUs (AMD EPYC).", "pydefect, finite-size charge corrections, 31 runs: 2 to 4 s each on 4 vCPUs, summing to 76 s.", "Its runs, timed or not, include those on the perfect crystal, and any on an element, but not those behind its hull of competing phases."]}}